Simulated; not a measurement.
{"formula": "Pb(VO)2(PO4)2", "space_group": "P2_1/c", "property": "effective masses", "method": {"name": "r²SCAN+U without spin–orbit coupling or phonons, as the bare bands' conductivity masses, averaged over each edge's carriers at 300 K", "program": "The DFT code and BoltzTraP2 26.3.1"}, "notes": ["A carrier's mass is the harmonic mean over directions.", "The distance to the next band is the least at one k-point, among the states within 0.1 eV of the edge.", "Spin–orbit coupling on its heavy atoms can change the masses markedly.", "The moments are held in their order, which a real crystal may have lost at 300 K. Another order, even of nearly the same energy, can halve or double a heavy mass.", "Values are capped at 50 mₑ. A heavier mass is only rough, and the interpolation's noise can make it far too light.", "These masses can depend strongly on the U, and with the same U two codes differed by a quarter in one of our tests. Real carriers in such a crystal may hop as small polarons, which are left out.", "The remaining notes are on the crystal's structure and ground state.", "r²SCAN+U can choose the wrong magnetic order, or give one to a crystal that really has none.", "A U can give moments to a compound with one d electron that really has none, as it does the metal SrVO₃, and VO₂, whose ions really pair."], "caution": "Some of these results are doubtful; see the notes after them.", "values": {"electron_mass_mₑ": "over 50", "electron_masses_by_direction_mₑ": {"at 16° from [10−1]": "over 50", "along b": "over 50", "at 33° from the normal to the bc plane": "over 50"}, "electron_density_of_states_mass_mₑ": 18, "effective_density_of_conduction_states_at_300_K_per_cm3": 1.9e+21, "distance_to_the_next_conduction_band_of_its_spin_eV": 0.0, "hole_mass_mₑ": 20, "hole_masses_by_direction_mₑ": {"at 3° from a": 7.9, "at 3° from the normal to the ab plane": "over 50", "along b": "over 50"}, "hole_density_of_states_mass_mₑ": 12, "effective_density_of_valence_states_at_300_K_per_cm3": 1.1e+21, "distance_to_the_next_valence_band_of_its_spin_eV": 0.0}, "structure": {"cell": {"a": 5.223, "b": 8.69, "c": 16.687, "beta": 90.9}, "sites": [["Pb", "4e", 0.0463, 0.1994, 0.1814], ["V", "4e", 0.1446, 0.6667, 0.5674], ["V", "4e", 0.4575, 0.0372, 0.3471], ["P", "4e", 0.3566, 0.2155, 0.5199], ["P", "4e", 0.3706, 0.0864, 0.8241], ["O", "4e", 0.1075, 0.1853, 0.0232], ["O", "4e", 0.1398, 0.0558, 0.8782], ["O", "4e", 0.1845, 0.6731, 0.1132], ["O", "4e", 0.2108, 0.5549, 0.8115], ["O", "4e", 0.322, 0.5128, 0.2493], ["O", "4e", 0.3372, 0.0998, 0.4521], ["O", "4e", 0.3569, 0.1379, 0.6039], ["O", "4e", 0.3741, 0.5385, 0.6358], ["O", "4e", 0.3742, 0.2433, 0.2989], ["O", "4e", 0.4048, 0.6839, 0.4865]], "relaxed_in": "r²SCAN+U (U = 1 eV on V)", "starting_structure": "a measured one from the Crystallography Open Database"}, "ground_state": {"method": "r²SCAN+U", "program": "dft", "energy_above_hull_meV_per_atom": 0, "magnetic_order": "antiferromagnetic"}, "notes_on_the_results": {"notes": ["Electrons: 85 mₑ at 16° from [10−1], 100 along b and 380 at 33° from the normal to the bc plane, with a harmonic mean of 120. Their density-of-states mass, with all bands and valleys, is 18.0 mₑ. At the edge's own wavevector, the next band of its spin lies 0.02 eV higher. Among the states within 0.1 eV of the edge, that vertical distance falls to zero.", "Holes: 7.91 mₑ at 3° from a, 82 at 3° from the normal to the ab plane and 110 along b, with a harmonic mean of 20.3. Their density-of-states mass, with all bands and valleys, is 12.2 mₑ. At the edge's own wavevector, the next band of its spin lies 0.03 eV lower. Among the states within 0.1 eV of the edge, that vertical distance falls to zero.", "The gap of these bands, 2.15 eV, is well under HSE06's, 3.76, but HSE06 can overstate the gaps of such compounds, so either may be the nearer.", "The magnetic cell is twice as large as the crystal's primitive cell. That folds the bands, so the next band can be the same one, brought from another wavevector.", "The interpolation failed our checks on a uniform k-mesh of 36 points, so these masses are from one of 96, with any finer points near the band edges."], "on_the_method": {"known_error": "We have no test on magnets or on bands as narrow as its electrons' and holes', whose masses depend strongly on the functional and the U, and whose real carriers often hop as small polarons."}}, "run_times": {"this_property": ["r²SCAN+U single point with band energies, 19 runs (120 atoms, 32 k-points, spin-polarised): from 1.9 min (bands at 14 k-points) to 12 min (bands at 108 k-points) on 16 vCPUs (AMD EPYC), summing to 2.6 h.", "BoltzTraP2, band interpolation and Boltzmann transport, 2 runs (120 atoms, 48 bands): 4 s (79 irreducible k-points) and 7 s (228 irreducible k-points) on 4 vCPUs (AMD EPYC).", "Together these used 42 vCPU-hours."]}}